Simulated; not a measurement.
{"formula": "HoRh2B2C", "space_group": "I4/mmm", "property": "electron–phonon coupling and superconductivity", "method": {"name": "Harmonic phonons and their coupling to the electrons by linear response in r²SCAN, without spin–orbit coupling, and then the isotropic Eliashberg equations, with an assumed μ* of 0.13, the conventional value (arXiv:cond-mat/9604124), which we take at the phonons' root mean square energy", "program": "our DFT code", "known_error": "In our tests on 39 superconductors it gave 0.3 to 5.5 times the measured transition temperature, and typically 1.3 times, on 20 its λ was typically 1.5 times the value inferred from experiment, and a few metals that hardly superconduct, or don't, got transitions of up to 12 K, but no crystal in those tests has 4f moments."}, "notes": ["The mesh of phonons stands for a supercell 11 Å wide. The electrons' smearing of 0.4 eV, with which the phonons were calculated, can hide a weak charge-density wave. For the sums over the Fermi surface, the phonons and their coupling were interpolated onto a much denser mesh.", "The 4f moments of Ho, which would break the pairs and could remove any transition, are left out.", "Our own script gets the gap at 0 K, which is Δ and not 2Δ, from the isotropic transition by Mitrović's fit, the coherence length from that gap, and the penetration depth from λ and the plasma energy, as means over directions for a crystal without defects.", "The remaining notes are on the crystal's structure and ground state.", "Ho is calculated as trivalent, with its 4f electrons held in the core, so their moment and levels are left out. Its PAW file is pslibrary's, regenerated with an added f projector that was set by agreement with VASP."], "caution": "Some of these results are doubtful; see the notes after them.", "values": {"electron_phonon_coupling_lambda": 0.41, "lambda_by_the_element_that_moves": {"Ho": 0.1, "Rh": 0.2, "B": 0.08, "C": 0.03}, "three_lowest_branches_share_of_lambda_percent": 26, "most_strongly_coupled_share_of_the_zone_that_gives_half_of_lambda_percent": 35, "superconducting_temperature_without_4f_moments_K": 0.44, "superconducting_temperature_at_other_mu_star_without_4f_moments_K": {"0.10": 0.96, "0.16": 0.16}, "superconducting_temperature_anisotropic_without_4f_moments_K": 0.73, "superconducting_temperature_by_mcmillans_formula_without_4f_moments_K": 0.54, "superconducting_temperature_by_allen_and_dynes_formula_without_4f_moments_K": 0.55, "superconducting_gap_without_4f_moments_meV": 0.066, "london_penetration_depth_without_4f_moments_nm": 50, "coherence_length_without_4f_moments_nm": 1200, "sommerfeld_coefficient_with_phonon_enhancement_mJ_per_K2_per_mol_of_formula_units": 6.7, "states_of_both_spins_at_fermi_level_per_eV_per_atom": 0.34, "plasma_energy_eV": 4.7, "root_mean_square_fermi_speed_1e6_m_per_s": 0.56, "coupling_weighted_logarithmic_mean_phonon_energy_meV": 21, "coupling_weighted_root_mean_square_phonon_energy_meV": 40, "lambda_times_mean_square_phonon_energy_meV2": 660, "phonon_energy_below_which_half_of_lambda_lies_meV": 21, "highest_phonon_energy_meV": 160}, "structure": {"cell": {"a": 3.755, "c": 10.338}, "sites": [["Ho", "2a", 0, 0, 0], ["Rh", "4d", 0, 0.5, 0.25], ["B", "4e", 0, 0, 0.3557], ["C", "2b", 0, 0, 0.5]], "relaxed_in": "r²SCAN", "starting_structure": "a calculated one from the Materials Project"}, "ground_state": {"method": "r²SCAN", "program": "our DFT code", "energy_above_hull_meV_per_atom": 3, "magnetic_order_without_4f_moments": "none"}, "notes_on_the_results": {"notes": ["The anisotropic transition temperature is from equations that let the gap vary over the Fermi surface, and follow the density of states away from the Fermi level. At a quarter of that temperature, the middle 90% of the states at the Fermi level have gaps of 0.053 to 0.138 meV, a spread of 86% of their mean. With a transition under 1 K, that spread is unsure, and isn't among the values.", "With an eighth of the points on the mesh for the Fermi surface, λ comes out within 1%, and the transition within 0.1 K. The full mesh's density of states is within 3% of the converged one. The phonons' own mesh wasn't refined. The phonons were calculated directly at none of the wavevectors that would double the primitive cell, so an instability there could be missed."]}, "run_times": {"this_property": ["Our DFT code, r²SCAN single point, 2 runs (6 atoms): 8 s (147 k-points) and 18 s (1,200 k-points) on 4 vCPUs (Intel Xeon).", "Our DFT code, r²SCAN relaxation (6 atoms, 512 k-points, 5 steps): 18 s on 4 vCPUs (Intel Xeon).", "Our DFT code, r²SCAN DFPT electron–phonon coupling with its ground state, Boltzmann resistivity and Eliashberg equations (6 atoms, 9×9×9 k-mesh, 3×3×3 q-mesh, 22×22×22 fine k- and q-mesh): 15 min on 60 vCPUs (Intel Xeon).", "Together these used 15 vCPU-hours."]}}